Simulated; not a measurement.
{"formula": "La3YO6", "space_group": "R-3", "property": "point defect", "of": {"defect": "Cl on O's site", "site": ["O", "18f", 0.0303, 0.2121, 0.4056]}, "method": {"name": "r²SCAN supercell at one k-point, searched from several starting structures in PBEsol, corrected for its size, and set against HSE06's band edges", "program": "VASP 6.6.1, with our DFT code for the band edges and the permittivity, and pydefect 0.10.1 for the correction", "known_error": "Twenty donors' levels were 0.15 eV from measured ones on average, but the seven deeper than 0.1 eV were 0.4 off and the worst 1.4; formation energies were 0.5 eV off for Schottky and Frenkel pairs, nearly all in halides, and a like calculation of neutral oxygen vacancies was 0.8 eV off."}, "notes": ["Charges from +1 to −1 were calculated, in a supercell of 60 atoms whose images lie 10.1 Å apart. There, at one mean-value k-point, away from Γ, VASP relaxed twelve defect structures with PBEsol, and then, with r²SCAN, the best at each charge that the defect held. A relaxation stops, often at its first step in the second functional, once it is predicted to gain under 4 meV more in the first or 8 meV in the second, and that gain is counted. One that runs out of steps may have up to 50 meV left. The size correction (after Kumagai and Oba) uses a static permittivity of 14.9 to 16.6 by axis. Of two sites it is on the one that is lowest at a charge of +1, by 0.56 eV in PBEsol. Its other charges were started only there, and on another site its levels may differ.", "The remaining notes are on the crystal's structure and ground state.", "The gap in r²SCAN is typically 20 to 30% too narrow, by our tests."], "caution": "Some of these results are doubtful; see the notes after them.", "structure": {"cell": {"a": 10.145, "c": 11.787}, "sites": [["La", "18f", 0.0384, 0.2661, 0.2089], ["Y", "3a", 0, 0, 0], ["Y", "3b", 0, 0, 0.5], ["O", "18f", 0.0274, 0.1845, 0.8776], ["O", "18f", 0.0303, 0.2121, 0.4056]], "relaxed_in": "r²SCAN", "starting_structure": "a calculated one from the Alexandria database"}, "values": {"host_band_gap_eV": 5.38, "stable_charges": [1, 0], "transition_levels": [{"charges": "+1/0", "above_valence_band_eV": 4.77, "below_conduction_band_eV": 0.61}], "formation_energy_with_fermi_level_at_valence_band_top_eV": {"+1": -2.96, "0": 1.81, "-1": 7.46}, "formation_energy_with_fermi_level_in_mid_gap_eV": -0.27, "growth_for_these_energies": {"favours_the_defect": "most", "chemical_potentials_from_elements_at_0_K_eV": {"Cl": -4.39, "O": -6.14}, "in_equilibrium_with": ["elemental La", "solid La₂O₃ from the Materials Project", "solid LaOCl from the Materials Project"]}, "unpaired_electrons": {"+1": 0, "0": 1}, "capture_of_a_carrier": {"charge_before": 0, "captures": "hole", "zero_phonon_line_eV": 4.77, "relaxation_energy_eV": 0.99, "mean_phonon_energy_meV": 44, "huang_rhys_factor": 22.7, "classical_barrier_to_nonradiative_capture_eV": 3.6, "emission_peak_if_radiative_eV": 3.78, "emission_width_at_300_K_eV": 0.59}}, "ground_state": {"method": "r²SCAN", "program": "our DFT code", "energy_above_hull_meV_per_atom": 4, "magnetic_order": "none"}, "notes_on_the_results": {"notes": ["Aligned by the mean electrostatic potential, HSE06's valence-band top lies 0.69 eV below r²SCAN's, and its conduction-band bottom 0.36 eV above r²SCAN's, whose gap is 4.34 eV with the supercell's settings. Unless it is said below, a deep level stays put while those edges move, so its depth changes by that edge's shift.", "No negative state was found to be stable in the gap (though the crossing (0/−1) lies only 0.27 eV inside the conduction band).", "At a charge of +1, it has 1 Y at 2.67 Å, 3 La at 2.75 to 3.05 Å and 2 O at 3.07 to 3.21 Å, where O had 1 Y at 2.30 Å, 3 La at 2.37 to 2.52 Å and 1 O at 3.00 Å, and lies 0.6 Å off the site. At a charge of 0, with one unpaired electron and 64% of the atoms' spin on one Y and two La, it has 1 Y at 2.71 Å, 3 La at 2.78 to 3.02 Å and 2 O at 3.04 to 3.20 Å, where O had 1 Y at 2.30 Å, 3 La at 2.37 to 2.52 Å and 1 O at 3.00 Å, and lies 0.6 Å off the site.", "At a charge of −1 it or the atoms near it can rearrange, but the best such structure that was found misses being stable by 0.27 eV where it comes nearest: it has 4 La at 2.72 to 3.27 Å, 1 Y at 2.74 Å and 4 O at 2.94 to 3.24 Å, where O had 1 Y at 2.30 Å, 3 La at 2.37 to 2.52 Å and 1 O at 3.00 Å, and lies 0.9 Å off the site.", "These energies put the crystal 4 meV per atom above its competing phases of other formulas, which is within the functional's error, so it is taken as level with them, which narrows the chemical potentials' range or fixes them.", "At a charge of 0 the defect can capture a hole from the valence-band top, which frees 4.77 eV. The atoms then move, by 3.3 amu^½ Å in mass-weighted distance, and give 0.99 eV to phonons, so the emission peaks at 3.78 eV. Of that relaxation, 0.20 eV is the correction for the cell's size, mostly for the ions' polarisation beyond it. The motion and its forces are only those within the cell. By the forces that set off that motion, the phonons' mean energy is 44 meV, and so the Huang–Rhys factor is 23. That makes the band 0.49 eV wide at half its height in the cold, and 0.59 eV at 300 K. The two states' parabolas cross 3.6 eV up, which is the classical barrier to capture without light. Any error in HSE06's gap passes into these energies. Stiff modes rule the phonons' mean energy, so the Huang–Rhys factor is a lower bound. The hole is taken from its band's edge, though by this method it first traps itself in this crystal, by 0.47 eV, which would lower the zero-phonon line by as much. In our tests in GaN, this method's emission peaks were 0.15 to 0.9 eV too low.", "Much of the conduction-band bottom lies on La, whose 4f levels r²SCAN misplaces, so the defect's levels are less sure than usual. At a charge of −1 the extra electrons spread widely from each of the search's usual starting structures that settled in PBEsol, whose conduction band lies too low. So four distorted starting structures were relaxed again at a k-point where that band lies 0.40 eV higher. The lowest structure that kept those electrons localised was relaxed in r²SCAN at the usual k-point, and kept them there too.", "Cl₂ and O₂ are taken as no richer than at 1000 K and 1 bar, and all else is at 0 K. With the Fermi level less than 2.96 eV above the valence-band top its energy is below zero, so it would form until it had pushed the Fermi level back. The supercell's shape and volume were held, and the strain around this Cl reaches its images, so the formation energies may be too high or too low.", "Only the nearest neighbours are listed, so longer bonds may be left out. HSE06 often makes so wide a gap too narrow, by a few tenths of an eV or, in the widest, by over 2 eV, so levels may lie further from one edge or both than is given, and one just inside the true gap may be missed. The edges' error also passes into the formation energies of charged states, and of those with a shallow or localised carrier.", "The remaining notes are on the crystal's structure and ground state.", "Learned potentials relaxed some other structures of this formula and put them higher, and DFT didn't calculate them, so one may still be lower."]}, "run_times": {"this_property": ["Our DFT code, r²SCAN single point (20 atoms, 32 k-points): 11 s on 4 vCPUs (Intel Xeon 6975P-C).", "Our DFT code, HSE06 single point with band energies (20 atoms, 3×3×3 k-mesh, bands at 1 k-point): 72 s on 16 vCPUs (AMD EPYC).", "Our DFT code, r²SCAN single point with band energies (20 atoms, 54 k-points, bands at 4 k-points): 6 s on 16 vCPUs (AMD EPYC).", "Our DFT code, r²SCAN DFPT Γ-point phonons, permittivity and Born charges with their ground state (20 atoms, 32 k-points, further k-points of its own for the field's response): 32 s on 16 vCPUs (AMD EPYC).", "pydefect, finite-size charge corrections, 22 runs: 2 to 4 s each on 4 vCPUs (AMD EPYC), summing to 57 s.", "Its runs, timed or not, include those on the perfect crystal, and any on an element, but not those behind its hull of competing phases."]}}